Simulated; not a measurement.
{"formula": "Y2AgP2O", "space_group": "C2/m", "property": "Seebeck coefficient against doping and temperature", "of": {"carriers": "holes"}, "method": {"name": "Boltzmann equation at a constant relaxation time, on HSE06's bands with spin–orbit coupling, as our own script fitted them to its levels and r²SCAN's", "program": "The DFT code and BoltzTraP2 26.3.1", "known_error": "In our tests on five undoped semimetals at 300 K, it had the wrong sign in two, and missed the measured coefficients by 8 to 79 μV/K, while it gave another, Fe₂VAl, a false gap of about 1 eV. In later tests with the DFT code on ScAs and WSi₂, whose bands overlap by over 1 eV, it had the right signs, and missed their small coefficients by up to 7 μV/K. In our tests on 16 doped crystals with gaps under 1 eV in r²SCAN, it missed 66 measured coefficients by 20 μV/K in the median, and nine in ten by under 70."}, "notes": ["BoltzTraP2 interpolated the bands from 386 k-points that symmetry leaves distinct, and misses further points near the edges by about 2 meV.", "The undoped values hang on the gap, and the coefficient above all on the assumption that electrons and holes have the same relaxation time. At 300 K they hold only for a perfect crystal, since a real one's defects can outnumber so few carriers.", "Each mass is that of one parabolic band with as many holes and the same conductivity or Seebeck coefficient. Those are of the holes alone, and count the undoped crystal's own among them.", "The values without an axis are for grains of all orientations side by side. In so low a symmetry the axes are the conductivity's principal ones, which are found anew at each doping and temperature.", "While one sign of carrier conducts, the coefficient depends on how the relaxation time changes with energy, and not on its length. The second set of values has scattering in proportion to the density of states, which in doped crystals missed measurements by more, nearly always falling short, and sometimes had the wrong sign.", "The highest power factor is sought among the dopings of 10¹⁷ to 10²¹ per cm³ that give the coefficient the carriers' own sign, and leave the Fermi level within 0.5 eV of the gap.", "Doping only moves the Fermi level in the static crystal's bands, which is crude at 10²¹ per cm³. Phonon drag and polarons are left out, and whether the crystal can be so doped or so heated isn't calculated.", "The remaining notes are on the crystal's structure and ground state.", "r²SCAN puts Cu's and Ag's filled d levels too high, so such a compound's gap is typically 0.6 to 1.1 eV too narrow, and can close."], "caution": "Some of these results are doubtful; see the notes after them.", "values": {"net_doping_per_cm3": [1e+18, 1e+19, 1e+20, 1e+21], "seebeck_coefficient_microvolt_per_K": {"300 K": [478, 286, 125, 28], "600 K": [96, 346, 197, 59], "900 K": [9, 127, 234, 87]}, "seebeck_coefficient_with_scattering_by_density_of_states_microvolt_per_K": {"300 K": [397, 207, 73, 9], "600 K": [-15, 265, 142, 20], "900 K": [-85, 14, 172, 38]}, "seebeck_coefficient_by_axis_microvolt_per_K": {"best conducting": {"300 K": [452, 260, 104, 35], "600 K": [-108, 360, 184, 69], "900 K": [-139, -20, 239, 97]}, "second": {"300 K": [489, 333, 146, 26], "600 K": [309, 325, 210, 57], "900 K": [35, 326, 231, 89]}, "third": {"300 K": [526, 298, 134, 23], "600 K": [247, 352, 200, 46], "900 K": [374, 182, 231, 69]}}, "conductivity_over_relaxation_time_1e18_per_ohm_m_s": {"300 K": [0.073, 0.73, 6.7, 47], "600 K": [0.25, 0.68, 6.0, 46], "900 K": [1.4, 1.4, 5.6, 44]}, "conductivity_over_relaxation_time_by_axis_1e18_per_ohm_m_s": {"best conducting": {"300 K": [0.12, 1.1, 8.4, 54], "600 K": [0.36, 0.84, 7.2, 53], "900 K": [2.2, 2.0, 6.5, 52]}, "second": {"300 K": [0.052, 0.53, 6.4, 51], "600 K": [0.21, 0.66, 6.1, 49], "900 K": [1.0, 1.2, 5.9, 47]}, "third": {"300 K": [0.051, 0.52, 5.2, 37], "600 K": [0.2, 0.53, 4.8, 35], "900 K": [0.82, 1.1, 4.5, 32]}}, "undoped_seebeck_coefficient_microvolt_per_K": {"300 K": -37, "600 K": -17, "900 K": -6}, "undoped_seebeck_coefficient_with_scattering_by_density_of_states_microvolt_per_K": {"300 K": -140, "600 K": -108, "900 K": -95}, "undoped_seebeck_coefficient_by_axis_microvolt_per_K": {"best conducting": {"300 K": -417, "600 K": -209, "900 K": -151}, "second": {"300 K": -121, "600 K": -12, "900 K": 20}, "third": {"300 K": 724, "600 K": 461, "900 K": 376}}, "undoped_conductivity_over_relaxation_time_1e18_per_ohm_m_s": {"300 K": 0.0029, "600 K": 0.25, "900 K": 1.4}, "undoped_conductivity_over_relaxation_time_by_axis_1e18_per_ohm_m_s": {"best conducting": {"300 K": 0.004, "600 K": 0.4, "900 K": 2.2}, "second": {"300 K": 0.0024, "600 K": 0.2, "900 K": 1.0}, "third": {"300 K": 0.0023, "600 K": 0.16, "900 K": 0.79}}, "undoped_carriers_of_each_sign_per_cm3": {"300 K": 1.8e+16, "600 K": 1.8e+18, "900 K": 1.1e+19}, "fermi_level_below_the_valence_band_top_eV": {"300 K": [-0.07, -0.01, 0.08, 0.32], "600 K": [-0.17, -0.09, 0.04, 0.31], "900 K": [-0.19, -0.16, -0.01, 0.29]}, "conductivity_mass_in_electron_masses": {"300 K": [0.38, 0.39, 0.42, 0.6], "600 K": [0.44, 0.44, 0.47, 0.62], "900 K": [0.49, 0.5, 0.51, 0.65]}, "seebeck_mass_in_electron_masses": {"300 K": [0.89, 0.91, 1.0, 0.94], "600 K": [0.99, 0.99, 1.0, 0.99], "900 K": [1.0, 1.0, 1.0, 1.0]}, "highest_power_factor_over_relaxation_time_1e10_W_per_m_K2_s": {"300 K": 10, "600 K": 25, "900 K": 40}, "doping_at_that_power_factor_per_cm3": {"300 K": 9e+19, "600 K": 2e+20, "900 K": 3e+20}, "seebeck_coefficient_at_that_power_factor_microvolt_per_K": {"300 K": 132, "600 K": 152, "900 K": 151}, "gap_of_these_bands_eV": 0.35}, "structure": {"cell": {"a": 14.785, "b": 4.062, "c": 10.634, "beta": 135.46}, "sites": [["Y", "4i", 0.124, 0, 0.3079], ["Y", "4i", 0.1809, 0, 0.7024], ["Ag", "4i", 0.3574, 0, 0.1042], ["P", "4i", 0.1432, 0, 0.0467], ["P", "4i", 0.4653, 0, 0.5651], ["O", "4i", 0.2863, 0, 0.6257]], "relaxed_in": "r²SCAN", "starting_structure": "a guess, made by putting other elements into a structure that a learned potential had relaxed, and scaling its cell"}, "ground_state": {"method": "r²SCAN", "program": "dft", "energy_above_hull_meV_per_atom": 92, "magnetic_order": "none"}, "notes_on_the_results": {"notes": ["The bands are r²SCAN's, corrected by a fit to HSE06's own levels at 53 k-points. Near the edges the fit misses a point that is left out of it by about 12 meV, on average.", "The bands have a gap of 0.35 eV, against a gap of 0.11 eV in r²SCAN with spin–orbit coupling. HSE06 was made self-consistent on a thin k-mesh, which can widen a narrow gap by about 0.05 eV.", "Within 0.3 eV of their top, the valence bands have maxima at a point near k = (0, 0.08, 0) (2 valleys), at a point near k = (0.67, 0, −0.28) (2 valleys, 0.05 eV lower) and at Γ (one valley, 0.12 eV lower). Here k is in the reciprocal axes of the conventional cell. Valleys with a barrier of under 15 meV between them count as one.", "The undoped crystal's own electrons and holes change the coefficient by 10 μV/K or more up to 10¹⁹ per cm³ at 600 K and up to 10²⁰ at 900 K, and the second set's often at heavier doping and lower temperature too. Those values hang on the gap, and on giving electrons and holes the same relaxation time.", "The remaining notes are on the crystal's structure and ground state.", "The crystal's relaxation moved far from the starting structure."]}, "run_times": {"this_property": ["r²SCAN+SOC single point with band energies, 8 runs (12 atoms, 81 k-points): from 13 s (bands at 11 k-points) to 40 s (bands at 72 k-points) on 16 vCPUs (Intel Xeon), summing to 3.6 min.", "Gaussian-process model of a hybrid's correction to the bands, 4 runs: 2 to 3 s each on 4 vCPUs (Intel Xeon), summing to 10 s.", "HSE06+SOC single point with band energies, 3 runs (12 atoms, 24 k-points, light settings): from 1.7 min (bands at 12 k-points) to 3.0 min (bands at 18 k-points) on 16 vCPUs (Intel Xeon), summing to 7.1 min.", "BoltzTraP2, band interpolation and Boltzmann transport (12 atoms, 6 bands, 386 irreducible k-points): 5 s on 4 vCPUs (Intel Xeon).", "BoltzTraP2, band interpolation and search for valleys (12 atoms, 6 bands, 386 irreducible k-points): 4 s on 4 vCPUs (Intel Xeon).", "Together these used 2.9 vCPU-hours."]}}